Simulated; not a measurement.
{"formula": "Ag4TiS5", "space_group": "I4", "property": "electric field gradients and quadrupole couplings", "method": {"name": "r²SCAN", "program": "dft", "known_error": "In our tests on 74 crystals, 83 quadrupole couplings of various elements lay typically 10% from the measured ones, and within 25% four times in five, though small ones can be far off."}, "notes": ["The gradients are for atoms at rest. Vzz is the tensor's principal value of largest size. A coupling is the size of eQVzz/h, for the isotope's tabulated quadrupole moment Q (Stone, IAEA, INDC(NDS)-0833, 2021). A site's number counts its element's sites in the structure's order.", "The remaining notes are on the crystal's structure and ground state.", "r²SCAN puts Cu's and Ag's filled d levels too high, so such a compound's gap is typically 0.6 to 1.1 eV too narrow, and can close."], "values": {"sites": {"Ag": {"Vzz_1e21_V_per_m2": 3.94, "asymmetry": 0.55}, "Ti": {"Vzz_1e21_V_per_m2": 0.39, "asymmetry": 0.0, "Vzz_axis": "along c (towards a neighbouring S)", "isotope": "49Ti", "quadrupole_coupling_size_MHz": 2.35, "highest_NQR_line_MHz": 0.504}, "S1": {"Vzz_1e21_V_per_m2": -3.75, "asymmetry": 0.0, "isotope": "33S", "quadrupole_coupling_size_MHz": 6.29, "highest_NQR_line_MHz": 3.14}, "S2": {"Vzz_1e21_V_per_m2": 9.96, "asymmetry": 0.35, "isotope": "33S", "quadrupole_coupling_size_MHz": 16.7, "highest_NQR_line_MHz": 8.53}}}, "structure": {"cell": {"a": 7.842, "c": 6.465}, "sites": [["Ag", "8c", 0.0965, 0.3039, 0], ["Ti", "2a", 0, 0, 0.4742], ["S", "2a", 0, 0, 0.1222], ["S", "8c", 0.0916, 0.2743, 0.5913]], "relaxed_in": "r²SCAN", "starting_structure": "a calculated one from the Alexandria database"}, "ground_state": {"method": "r²SCAN", "program": "dft", "energy_above_hull_meV_per_atom": 75, "magnetic_order": "none"}, "run_times": {"this_property": ["r²SCAN single point with electric field gradients (10 atoms, 192 k-points): 21 s on 4 vCPUs (Intel Xeon)."]}}